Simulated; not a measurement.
{"formula": "Tl2La2PaS6", "space_group": "C2/m", "property": "magnetic ground state among collinear orders", "method": {"name": "r²SCAN+rVV10", "program": "dft", "known_error": "On compounds of Ce, Yb and the actinides in our tests, it told rightly whether a magnet has a net moment or is an antiferromagnet in 29 of 41, and gave moments to 30 of 43 that have no magnetic order. Its competing phases and elements may have used any of our builds. Put on one zero, their energies agreed within 0.13 meV per atom in nine of ten, but about one magnetic run in fifty ended in another state."}, "notes": ["The moments are spins alone, and a site's is that within a sphere whose radius is about 0.4 of its atom's shortest bond.", "The values with spin–orbit coupling rest on a further run, with no atom moved and the spins started along c. All the others leave it out.", "Few compounds of Pa have been made, so a missing competing phase is likelier than usual.", "A partly filled 5f shell has several states in r²SCAN, and a calculation can end in one that is up to 0.1 eV per atom above the lowest, with another gap and another ranking of the magnetic orders.", "The moments on protactinium are the spins alone, without the orbital moment, which opposes the spin and is usually as large or larger. The real moments on protactinium, and their order, may be quite different, or they may vanish.", "r²SCAN puts the filled 5f levels of protactinium too high and the empty ones too low, so the real gap may be much wider than r²SCAN's.", "With spin–orbit coupling a gap in r²SCAN+rVV10 is usually too narrow, so it needn't be nearer the real one than the gap without."], "caution": "Some of these results are doubtful; see the notes after them.", "values": {"magnetic_order": "ferromagnetic", "kind_of_order_is_decided_in_this_method": false, "net_moment_μB_per_formula_unit": 1.0, "magnetisation_T": 0.035, "site_moments_μB": {"Pa": 0.88}, "with_spin_orbit": {"sizes_of_spin_moments_μB": {"Pa": 0.8}, "net_spin_moment_μB_per_formula_unit": 0.93}, "without_it_on_the_same_k_points": {"sizes_of_spin_moments_μB": {"Pa": 0.88}, "net_spin_moment_μB_per_formula_unit": 1.0}, "list_of_orders": [{"order": "spins opposed in none of the Pa–Pa pairs at 7.27 Å and all at 7.72 Å", "energy_meV_per_magnetic_atom": 0.0}, {"order": "parallel spins", "energy_meV_per_magnetic_atom": 0}, {"order": "spins opposed in half of the Pa–Pa pairs at 7.27 Å and all at 7.72 Å", "energy_meV_per_magnetic_atom": 2.6}, {"order": "spins opposed in half of the Pa–Pa pairs at 7.27 Å and none at 7.72 Å", "energy_meV_per_magnetic_atom": 2.6}, {"order": "spins opposed in all of the Pa–Pa pairs at 7.27 Å and half at 7.72 Å", "energy_meV_per_magnetic_atom": 3.2}]}, "structure": {"cell": {"a": 7.301, "b": 12.569, "c": 7.716, "beta": 108.47}, "sites": [["Tl", "4g", 0, 0.1686, 0], ["La", "4h", 0, 0.3343, 0.5], ["Pa", "2c", 0, 0, 0.5], ["S", "4i", 0.2444, 0, 0.2946], ["S", "8j", 0.2249, 0.1601, 0.7006]], "relaxed_in": "r²SCAN+rVV10", "starting_structure": "a calculated one from the Alexandria database"}, "ground_state": {"method": "r²SCAN+rVV10", "program": "dft", "energy_above_hull_meV_per_atom": 86}, "notes_on_the_results": {"notes": ["By their coarse meshes of k-points, the list's energies can be several meV off.", "The magnetic order is undecided, since the lowest states are too close to rank with confidence. One of them has opposed spins and no net moment, and the values are for another.", "This is the lowest state found from eight collinear starts. The list's distances and energies, per Pa, are from rougher runs with fewer k-points, on the structure relaxed from parallel spins. With the full k-points, and relaxed only where that promised a gain, the best other state lies within 0.1 meV per Pa of it. The list leaves out further states, from +3.2 up."]}}